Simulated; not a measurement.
{"formula": "GeSbS", "space_group": "C2/m", "property": "lattice thermal conductivity", "of": {"temperature_K": 300}, "method": {"name": "harmonic phonons by finite displacements in r²SCAN+rVV10", "program": "Our DFT code for the forces and phonopy 4.13 for the interpolation, with our own scripts for the force constants and sums", "known_error": "In our tests of r²SCAN, 11 of 136 crystals with a measured structure had an imaginary mode, and in 7 crystals whose lowest mode was at 20i to 73i cm⁻¹, VASP's lay within 9 cm⁻¹ of it."}, "notes": ["The electrons are smeared by 0.15 eV, which weakens any anomaly that comes from the Fermi surface.", "In a metal an imaginary mode can depend on the functional: in our test on a compound without moments, one of about 70i cm⁻¹ in r²SCAN was a real 75 in PBEsol.", "The k-points can move a metal's low modes far: in our tests a denser mesh raised one by half in one metal, and made a large imaginary one real in another.", "Wavevectors q are in the reciprocal axes of the conventional cell.", "The values leave out spin–orbit coupling."], "caution": "Some of these results are doubtful; see the notes after them.", "structure": {"cell": {"a": 14.663, "b": 3.292, "c": 7.068, "beta": 114.19}, "sites": [["Ge", "4i", 0.0715, 0, 0.3631], ["Sb", "4i", 0.1288, 0, 0.7751], ["S", "4i", 0.3646, 0, 0.7583]], "relaxed_in": "r²SCAN+rVV10", "starting_structure": "a calculated one from the Alexandria database"}, "values": {"conductivity_W_per_m_K": null}, "ground_state": {"method": "r²SCAN+rVV10", "program": "our DFT code", "energy_above_hull_meV_per_atom": 68, "magnetic_order": "none"}, "notes_on_the_results": {"notes": ["No conductivity was calculated, since the Boltzmann equation needs every phonon to be real.", "The imaginary modes weren't calculated again with more k-points, although too few can make one where the bands are steep.", "There are imaginary modes at 2 of the 6 wavevectors that were calculated. The lowest calculated mode is 134i cm⁻¹ at q = (1/2, 1/2, 0). It has 98% of its kinetic energy on Sb, and moves the atoms mostly along b. Sb moves furthest. So the crystal, as calculated, would distort at 0 K, unless zero-point motion prevents it. Heat can make such a structure stable, which harmonic phonons can't show."]}, "run_times": {"this_property": ["Our DFT code, r²SCAN+rVV10 single point, 49 runs: from 12 s (6 atoms, 624 k-points) to 36 s (12 atoms, 312 k-points) on 16 vCPUs (AMD EPYC), summing to 20 min.", "phonopy, phonon spectrum and thermal properties from given force constants (6 atoms): 2 s on 4 vCPUs (Intel Xeon).", "phonopy, phonon density of states from given force constants (6 atoms): 2 s on 4 vCPUs (AMD EPYC).", "Together these used 5.3 vCPU-hours."]}}